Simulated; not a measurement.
{"formula": "Sc(SO4)(OH)", "space_group": "C2/c", "property": "electric field gradients and quadrupole couplings", "method": {"name": "r²SCAN", "program": "dft", "known_error": "In our tests on 74 crystals, 83 quadrupole couplings of various elements lay typically 10% from the measured ones, and within 25% four times in five, though small ones can be far off."}, "notes": ["The gradients are for atoms at rest. Vzz is the tensor's principal value of largest size. A coupling is the size of eQVzz/h, for the isotope's tabulated quadrupole moment Q (Stone, IAEA, INDC(NDS)-0833, 2021). A site's number counts its element's sites in the structure's order.", "Our tests had no ²H. Where water or a CH₃, NH₃ or NH₄ group turns, a measured coupling is an average, and can be far smaller.", "The remaining notes are on the crystal's structure and ground state.", "The gap in r²SCAN is typically 20 to 30% too narrow, by our tests."], "caution": "Some of these results are doubtful; see the notes after them.", "values": {"sites": {"Sc": {"Vzz_1e21_V_per_m2": -4.44, "asymmetry": 0.26, "Vzz_axis": "towards a neighbouring O", "isotope": "45Sc", "quadrupole_coupling_size_MHz": 23.6, "highest_NQR_line_MHz": 5.03}, "H": {"Vzz_1e21_V_per_m2": 4.2, "asymmetry": 0.07, "isotope": "2H", "quadrupole_coupling_size_MHz": 0.29, "highest_NQR_line_MHz": 0.222}, "S": {"Vzz_1e21_V_per_m2": -0.93, "asymmetry": 0.83, "isotope": "33S", "quadrupole_coupling_size_MHz": 1.57, "highest_NQR_line_MHz": 0.869}, "O1": {"Vzz_1e21_V_per_m2": 11.8, "asymmetry": 0.34, "isotope": "17O", "quadrupole_coupling_size_MHz": 7.33, "highest_NQR_line_MHz": 2.15}, "O2": {"Vzz_1e21_V_per_m2": 14.0, "asymmetry": 0.11, "isotope": "17O", "quadrupole_coupling_size_MHz": 8.64, "highest_NQR_line_MHz": 2.58}, "O3": {"Vzz_1e21_V_per_m2": 13.9, "asymmetry": 0.01, "isotope": "17O", "quadrupole_coupling_size_MHz": 8.59, "highest_NQR_line_MHz": 2.58}}}, "structure": {"cell": {"a": 7.676, "b": 7.349, "c": 7.673, "beta": 119.42}, "sites": [["Sc", "4c", 0.25, 0.25, 0], ["H", "4e", 0, 0.5176, 0.25], ["S", "4e", 0, 0.1325, 0.25], ["O", "4e", 0, 0.6494, 0.25], ["O", "8f", 0.0895, 0.251, 0.161], ["O", "8f", 0.1555, 0.0165, 0.4065]], "relaxed_in": "r²SCAN", "starting_structure": "a guess, made by putting other elements into another crystal's structure, and relaxing or resizing it with learned potentials"}, "ground_state": {"method": "r²SCAN", "program": "dft", "energy_above_hull_meV_per_atom": 0, "magnetic_order": "none"}, "notes_on_the_results": {"notes": ["Where the asymmetry is near 1, Vzz's sign and axis say little."]}, "run_times": {"this_property": ["r²SCAN single point with electric field gradients (16 atoms, 243 k-points): 7 s on 16 vCPUs (Intel Xeon)."]}}